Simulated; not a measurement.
{"series": "Guests put into the same voids of amorphous W₄N, in which only the guest changes", "guest": "Ta", "host": "amorphous W₄N", "what": "One extra Ta atom, put in turn into each cell's roomiest void and the roomiest that lies 4.5 Å or more from that, and the lowest way that was found out of the place in which it comes to rest. That can be the site of a host atom, which it has pushed away. These are single hops, often uphill or with neighbours moving too, and not a path across the film.", "method": "Plane-wave PAW DFT in our DFT code, in neutral cells at the host's own lattice, with a Gaussian smearing of 0.1 eV and no vibrational terms. r²SCAN relaxed the atoms to about 0.025 eV/Å, and ran climbing-image elastic bands to 0.06, at the one k-point (¼, ¼, ¼) and without the program's default test that a top has only one unstable direction. Its energies are single points with a search for lower electronic states, on a shifted 2×2×2 mesh, with a smooth cutoff centred on 510 eV, and are extrapolated to no smearing. PBEsol and RPBE have the same structures, scaled to the host's volume in that functional, with no relaxation or search of their own, so a very low barrier can come out negative. They start from r²SCAN's state, or for a foreign guest from V to Ni afresh, with a moment on it.", "search": "The learned potential PET-MAD-S 1.6 let the guest fall, up to six times, to any lower state that it found within 2 Å or behind a barrier under 0.3 eV. It then pulled it in up to 16 directions until it rested in a well 2 Å or more away, and relaxed up to six of those paths. r²SCAN ran up to four of the lowest. From r²SCAN's start, another learned potential then made bands to up to 32 points around the guest, and r²SCAN ran up to three of the lowest. Where r²SCAN met a lower start, both searches proposed again from there, for up to six rounds in all. r²SCAN's lowest band from the last start that moves the guest 1.8 Å or more is given, with any that ends in a well preferred. In 1 of the voids a like guest's result pointed to a much lower path or site, so its path, or its whole structure with this guest in its place, was tried too, with more rounds from any lower start. ", "definitions": "The solution energy is the cell's with the guest, less the host's and that of an atom of the guest's element. Where the host relaxed to a lower state once the guest was taken out, that state is the reference (host_settled_by_eV). The barrier is the path's top over its start, and the top over the element is the sum of those two. Any settling of the glass along the path counts in its top and end. Where the guest's resting place includes the chief moves of a still lower state, which the same cell reached once a guest was taken out in another run, that one is the reference (host_settled_in_another_run_by_eV). An element's reference is its crystal, relaxed in each functional: body-centred cubic Ta. A rate is (kT/h) exp(−barrier/kT), with that prefactor assumed, for a guest that is already at the start. It ignores the hop back, and so is no rate of diffusion. Neighbours lie within 0.45 Å of the sum of the two covalent radii. Charges and volumes are Bader's, and are null where the program warned of unstable basins at or beside the guest, and for Be, whose charges proved erratic. Moments are Hirshfeld's, and in a host that is otherwise no magnet a small one on the cell alone may be an artefact. atoms_near lists those within 3.6 Å of the guest, by their x, y and z from it in Å. band is at the one k-point, and gives each image's distance of the guest from its start in Å, and its energy in eV. Of the other bands, an unfinished one was usually stopped as too high, so its top is no saddle, and one to no well ends under 0.05 eV below its top. band's_warnings are the program's own codes. estimated_change_at_a_relaxed_volume_eV comes from the pressures and the bulk modulus, and isn't included in any value.", "lab_check": "This missed its check. It rests on three loose measurements of Cu's activation energy, with a mark of 25% on average. The last probably includes the energy of solution, and our mean top over the element is 58% under it. We found no value that we could use for amorphous Ta–N, Ta–Si–N, Ti–Si–N, W–N or a carbide. In 32 scored cases in metallic glasses the same barrier was on average 53% off, and too low in all. So these single hops' barriers and rates shouldn't be taken for those of long-range diffusion. No solution energy was checked.", "known_errors": "Sites differ, so in nitrides and carbides a case's mean solution energy has a standard error of about 0.24 eV (34% of its typical size), and its mean barrier one of 0.23 eV (18%). In other hosts those are 0.16 eV (26%) and 0.18 eV (16%). A missed path leaves a barrier too high, and a missed site leaves a solution energy too high and usually its barrier too low. A settling of the glass that no run exposed counts as binding, and leaves a solution energy too low. The later rounds of the search lowered the first round's top by over 0.1 eV in 161 of 791 voids. In 5% of hops the motion across the top is chiefly the host's, so the barrier of the guest's own step may differ. In 15 cases, a search twice as hard from another seed moved 90 solution energies by a mean of 0.24 eV (31% of their mean size): 22 down and 14 up by over 0.1 eV, and at worst by 2.0. It moved 88 barriers by a mean of 0.29 eV (22% of their mean size): 22 down and 24 up by over 0.1 eV, and at worst by 2.5. It moved those 15 cases' mean barriers by a mean of 0.16 eV (12% of their mean size). Going from the one k-point to the mesh moved 1309 barriers of voids and vacancies by a mean of 0.05 eV (5% of their mean size), and a 3×3×3 mesh then moved 16 voids' barriers by a mean of 0.02 eV (1% of their mean size). VASP's r²SCAN, on the same structures, differed from 23 barriers by a mean of 0.005 eV (0.5% of their mean size). The test of a top's order left 13 voids' barriers unchanged, 12 of them in metallic glasses. Three more, in trial cells of nitrides, gave no comparison, as the repeat found a lower start. No larger cell was tried.", "the_host": {"cells": "3 periodic cells with no surface, chosen from four or five for a low energy and no strong Bragg peak, though so small a cell can be partly ordered or demixed. Learned potentials quenched them from the melt (NEP89, under 1 GPa, at about 200 and 600 K/ps; PET-MAD-S 1.6 at about 1000 K/ps), with springs to keep hot anions from pairing. The learned PET-MAD-S 1.6 annealed each briefly and kept whichever of 550 or more local disturbances, swaps of unlike atoms among them, lowered it, and r²SCAN relaxed it to about zero stress. Such a glass can still settle further, and a deposited film can be more porous, less pure or crystalline.", "atoms_in_a_cell": {"N": 20, "W": 80}, "in_r²SCAN_without_spin": {"density_g_cm3": 17.42, "one_cell's_rough_bulk_modulus_GPa": 300, "states_at_the_Fermi_level_per_eV_and_atom": 0.53, "mean_Bader_charges_e": {"N": -1.56, "W": 0.39}}}, "over_the_voids": {"solution_energy_eV": {"count": 6, "mean": {"PBEsol": 0.2, "RPBE": 0.42}, "r²SCAN's_range": [-1.71], "r²SCAN's_standard_error": 0.47, "methods'_agreement_beyond_0.05_eV": {"on_each_member's_sign": {"agree": 6, "disagree": 0}, "on_each_pair's_order": {"agree": 13, "disagree": 0, "too_close_to_tell": 2}}}, "barrier_eV": {"count": 6, "mean": {"r²SCAN": 2.82, "PBEsol": 2.81, "RPBE": 2.58}, "r²SCAN's_standard_error": 0.79, "methods'_agreement_beyond_0.05_eV": {"on_each_member's_sign": {"agree": 6, "disagree": 0}, "on_each_pair's_order": {"agree": 15, "disagree": 0}}}, "top_over_the_element_eV": {"count": 6, "mean": {"r²SCAN": 3.17, "PBEsol": 3.01, "RPBE": 3.0}, "r²SCAN's_range": [0.19], "r²SCAN's_standard_error": 1.08, "methods'_agreement_beyond_0.05_eV": {"on_each_member's_sign": {"agree": 6, "disagree": 0}, "on_each_pair's_order": {"agree": 15, "disagree": 0}}}}, "voids": [{"cell": 1, "took_the_site_of_a_host_atom": "W", "solution_energy_eV": {"r²SCAN": 1.08, "PBEsol": 0.94, "RPBE": 1.08}, "barrier_eV": {"r²SCAN": 3.66, "PBEsol": 3.82, "RPBE": 3.34}, "top_over_the_element_eV": {"r²SCAN": 4.75, "PBEsol": 4.76, "RPBE": 4.42}, "end_over_start_eV": {"r²SCAN": 1.85, "PBEsol": 2.12, "RPBE": 1.51}, "log10_of_the_hop's_rate_per_s": {"100 °C": {"r²SCAN": -36.6, "PBEsol": -38.7, "RPBE": -32.2, "spread": 6.5}, "400 °C": {"r²SCAN": -14.3, "PBEsol": -15.5, "RPBE": -11.8, "spread": 3.7}}, "in_r²SCAN": {"start's_distance_from_the_void_Å": 2.2, "at_the_start": {"neighbours": {"N": {"count": 2, "shortest_Å": 2.14, "mean_Å": 2.15}, "W": {"count": 13, "shortest_Å": 2.61, "mean_Å": 3.08}}, "charge_e": 1.2, "volume_Å³": 13.9, "moment_μB": 0.0}, "host_atoms_displaced_over_1_Å_at_the_start": {"W": 1}, "rise_in_the_cell's_pressure_on_insertion_GPa": 3.03, "estimated_change_at_a_relaxed_volume_eV": {"solution_energy": -0.15, "barrier": -0.28}, "at_the_top": {"neighbours": {"N": {"count": 2, "shortest_Å": 2.04, "mean_Å": 2.09}, "W": {"count": 13, "shortest_Å": 2.66, "mean_Å": 3.15}}, "charge_e": 1.12, "volume_Å³": 14.2, "moment_μB": 0.0, "atoms_near": "N 1.26 -0.51 -1.52; N -1.66 -1.10 0.79; W 0.70 0.75 2.45; W -2.36 1.07 0.74; W -0.45 2.12 -1.77; W 0.15 -2.08 1.87; W -0.61 -0.87 -2.65; W 2.56 -1.29 0.44; W 1.78 2.63 0.18; W 2.77 0.92 -1.55; W -1.69 -0.59 2.86; W -1.56 -3.09 -0.02; W -0.63 3.02 1.68"}, "moving_most_across_the_top": "N, 2.0 Å from the guest", "at_the_end": {"neighbours": {"N": {"count": 2, "shortest_Å": 2.02, "mean_Å": 2.05}, "W": {"count": 13, "shortest_Å": 2.68, "mean_Å": 3.08}}, "charge_e": 1.26, "volume_Å³": 13.6, "moment_μB": 0.0}, "jump_Å": 2.37, "neighbours_left_behind": 6, "other_atoms_that_moved_over_1_Å": ["W 2.6", "W 2.2", "W 1.7", "N 1.6", "W 1.0"], "band": [[0.0, 0.0], [0.0, 0.32], [0.5, 1.19], [1.0, 2.59], [1.2, 2.95], [1.4, 3.27], [1.6, 3.47], [1.7, 2.8], [1.9, 2.43], [2.4, 1.87], [2.4, 1.71]], "other_bands'_tops_eV": ["7.18 (unfinished)"], "moved_with_spin": false, "rise_in_the_cell's_pressure_from_start_to_top_GPa": 2.22}}, {"cell": 1, "took_the_site_of_a_host_atom": "W", "solution_energy_eV": {"r²SCAN": 0.78, "PBEsol": 0.69, "RPBE": 0.7}, "barrier_eV": {"r²SCAN": 2.69, "PBEsol": 2.66, "RPBE": 2.52}, "top_over_the_element_eV": {"r²SCAN": 3.47, "PBEsol": 3.35, "RPBE": 3.22}, "end_over_start_eV": {"r²SCAN": 2.52, "PBEsol": 2.6, "RPBE": 2.41}, "log10_of_the_hop's_rate_per_s": {"100 °C": {"r²SCAN": -23.4, "PBEsol": -23.0, "RPBE": -21.1, "spread": 2.3}, "400 °C": {"r²SCAN": -7.0, "PBEsol": -6.7, "RPBE": -5.7, "spread": 1.3}}, "in_r²SCAN": {"start's_distance_from_the_void_Å": 2.5, "at_the_start": {"neighbours": {"N": {"count": 1, "shortest_Å": 2.13, "mean_Å": 2.13}, "W": {"count": 14, "shortest_Å": 2.8, "mean_Å": 3.06}}, "charge_e": 1.05, "volume_Å³": 14.0, "moment_μB": 0.0}, "host_atoms_displaced_over_1_Å_at_the_start": {"W": 2}, "rise_in_the_cell's_pressure_on_insertion_GPa": 3.81, "estimated_change_at_a_relaxed_volume_eV": {"solution_energy": -0.23, "barrier": -0.1}, "at_the_top": {"neighbours": {"N": {"count": 2, "shortest_Å": 2.2, "mean_Å": 2.52}, "W": {"count": 12, "shortest_Å": 2.65, "mean_Å": 3.01}}, "charge_e": 0.77, "volume_Å³": 15.1, "moment_μB": 0.0}, "moving_most_across_the_top": "the guest", "at_the_end": {"neighbours": {"N": {"count": 2, "shortest_Å": 2.02, "mean_Å": 2.1}, "W": {"count": 13, "shortest_Å": 2.58, "mean_Å": 3.06}}, "charge_e": 1.13, "volume_Å³": 13.4, "moment_μB": 0.0}, "jump_Å": 2.09, "neighbours_left_behind": 6, "other_atoms_that_moved_over_1_Å": ["W 1.8"], "band": [[0.0, 0.0], [0.2, 0.42], [0.5, 0.93], [0.8, 1.78], [1.4, 2.6], [1.8, 2.32], [2.0, 2.3], [2.1, 2.36]], "band's_warnings": ["neb_end_point"], "other_bands'_tops_eV": ["2.65", "7.87 (unfinished)"], "moved_with_spin": false, "rise_in_the_cell's_pressure_from_start_to_top_GPa": 0.78}}, {"cell": 2, "took_the_site_of_a_host_atom": "W", "solution_energy_eV": {"PBEsol": 1.1, "RPBE": 1.06}, "barrier_eV": {"PBEsol": 6.14, "RPBE": 5.9}, "top_over_the_element_eV": {"PBEsol": 7.25, "RPBE": 6.96}, "log10_of_the_hop's_rate_per_s": {"100 °C": {"r²SCAN": -71.8, "PBEsol": -70.1, "RPBE": -66.8, "spread": 5.0}, "400 °C": {"r²SCAN": -33.8, "PBEsol": -32.9, "RPBE": -31.0, "spread": 2.8}}, "host_settled_in_another_run_by_eV": {"r²SCAN": 0.21}, "in_r²SCAN": {"start's_distance_from_the_void_Å": 2.1, "at_the_start": {"neighbours": {"W": {"count": 14, "shortest_Å": 2.77, "mean_Å": 3.01}}, "charge_e": 1.07, "volume_Å³": 14.6, "moment_μB": 0.0, "atoms_near": "W 2.62 0.88 -0.27; W 0.27 -2.79 0.17; W 0.15 -1.30 2.54; W -1.78 2.18 0.55; W 0.41 2.54 -1.40; W -1.85 1.04 -2.10; W -0.64 -1.76 -2.32; W -2.17 -1.98 0.71; W 0.91 0.38 -2.87; W 2.05 -1.61 -1.61; W 2.42 -1.58 1.01; W -2.10 0.22 2.25; W 1.83 0.84 2.53; W 1.21 3.03 0.98"}, "host_atoms_displaced_over_1_Å_at_the_start": {"W": 3}, "rise_in_the_cell's_pressure_on_insertion_GPa": 3.91, "estimated_change_at_a_relaxed_volume_eV": {"solution_energy": -0.36, "barrier": -0.43}, "at_the_top": {"neighbours": {"N": {"count": 1, "shortest_Å": 1.99, "mean_Å": 1.99}, "W": {"count": 10, "shortest_Å": 2.47, "mean_Å": 2.91}}, "charge_e": 0.83, "volume_Å³": 14.6, "moment_μB": 0.0}, "moving_most_across_the_top": "the guest", "at_the_end": {"neighbours": {"N": {"count": 1, "shortest_Å": 2.17, "mean_Å": 2.17}, "W": {"count": 14, "shortest_Å": 2.68, "mean_Å": 3.03}}, "charge_e": 1.05, "volume_Å³": 14.3, "moment_μB": 0.0}, "jump_Å": 3.0, "neighbours_left_behind": 9, "other_atoms_that_moved_over_1_Å": ["W 3.1"], "band": [[0.0, 0.0], [0.1, 0.53], [0.1, 0.79], [1.0, 3.29], [1.6, 5.19], [1.6, 5.94], [2.0, 4.54], [2.9, 1.21], [2.9, 1.13], [3.0, 0.45], [3.0, 0.13]], "moved_with_spin": false, "rise_in_the_cell's_pressure_from_start_to_top_GPa": 2.36}}, {"cell": 2, "solution_energy_eV": {"PBEsol": 1.07, "RPBE": 1.22}, "barrier_eV": {"PBEsol": 0.99, "RPBE": 0.85}, "top_over_the_element_eV": {"PBEsol": 2.05, "RPBE": 2.07}, "end_over_start_eV": {"PBEsol": 0.31, "RPBE": 0.15}, "log10_of_the_hop's_rate_per_s": {"100 °C": {"r²SCAN": -2.2, "PBEsol": -0.5, "RPBE": 1.4, "spread": 3.6}, "400 °C": {"r²SCAN": 4.8, "PBEsol": 5.7, "RPBE": 6.8, "spread": 2.0}}, "host_settled_by_eV": {"r²SCAN": 0.21}, "in_r²SCAN": {"start's_distance_from_the_void_Å": 0.5, "at_the_start": {"neighbours": {"N": {"count": 3, "shortest_Å": 2.05, "mean_Å": 2.13}, "W": {"count": 12, "shortest_Å": 2.61, "mean_Å": 3.0}}, "charge_e": 1.3, "volume_Å³": 12.5, "moment_μB": 0.0}, "host_atoms_displaced_over_1_Å_at_the_start": {"W": 1}, "rise_in_the_cell's_pressure_on_insertion_GPa": 3.44, "estimated_change_at_a_relaxed_volume_eV": {"solution_energy": -0.29, "barrier": -0.12}, "at_the_top": {"neighbours": {"N": {"count": 2, "shortest_Å": 2.05, "mean_Å": 2.09}, "W": {"count": 12, "shortest_Å": 2.54, "mean_Å": 3.03}}, "charge_e": 1.18, "volume_Å³": 13.6, "moment_μB": 0.0}, "moving_most_across_the_top": "N, 2.1 Å from the guest", "at_the_end": {"neighbours": {"N": {"count": 2, "shortest_Å": 2.15, "mean_Å": 2.21}, "W": {"count": 11, "shortest_Å": 2.48, "mean_Å": 3.01}}, "charge_e": 0.96, "volume_Å³": 13.9, "moment_μB": 0.0}, "jump_Å": 2.09, "neighbours_left_behind": 5, "other_atoms_that_moved_over_1_Å": ["N 1.1"], "band": [[0.0, 0.0], [0.3, 0.13], [0.8, 0.33], [1.3, 1.0], [1.5, 0.65], [1.9, 0.79], [2.1, 0.58], [2.1, 0.4]], "band's_warnings": ["neb_end_point"], "other_bands'_tops_eV": ["2.88 (unfinished)", "5.46 (unfinished)", "1.45 (unfinished)"], "moved_with_spin": false, "rise_in_the_cell's_pressure_from_start_to_top_GPa": 0.79}}, {"cell": 3, "solution_energy_eV": {"r²SCAN": -1.71, "PBEsol": -1.8, "RPBE": -1.35}, "barrier_eV": {"r²SCAN": 1.91, "PBEsol": 1.94, "RPBE": 1.7}, "top_over_the_element_eV": {"r²SCAN": 0.19, "PBEsol": 0.14}, "end_over_start_eV": {"r²SCAN": 1.22, "PBEsol": 1.34}, "log10_of_the_hop's_rate_per_s": {"100 °C": {"r²SCAN": -12.8, "PBEsol": -13.3, "RPBE": -10.1, "spread": 3.2}, "400 °C": {"r²SCAN": -1.1, "PBEsol": -1.4, "RPBE": 0.4, "spread": 1.8}}, "host_settled_by_eV": {"r²SCAN": 0.29}, "in_r²SCAN": {"start's_distance_from_the_void_Å": 0.5, "at_the_start": {"neighbours": {"N": {"count": 5, "shortest_Å": 2.06, "mean_Å": 2.17}, "W": {"count": 10, "shortest_Å": 2.81, "mean_Å": 3.02}}, "charge_e": 1.83, "volume_Å³": 11.6, "moment_μB": 0.0, "atoms_near": "N -0.23 2.05 0.12; N 1.34 0.18 -1.68; N -1.71 0.32 -1.30; N -0.51 -2.15 -0.19; N 0.00 0.33 2.24; W 2.81 -0.11 -0.15; W -1.71 -1.82 1.42; W -1.56 -1.60 -1.85; W 1.24 2.24 -1.38; W -1.34 1.80 1.94; W 1.22 -2.72 0.59; W 1.40 -1.00 2.54; W -3.18 0.03 0.16; W 1.34 -1.69 -2.41; W -2.03 2.38 -0.86"}, "host_atoms_displaced_over_1_Å_at_the_start": {"W": 2}, "rise_in_the_cell's_pressure_on_insertion_GPa": 2.09, "estimated_change_at_a_relaxed_volume_eV": {"solution_energy": -0.07, "barrier": -0.09}, "at_the_top": {"neighbours": {"N": {"count": 4, "shortest_Å": 2.01, "mean_Å": 2.03}, "W": {"count": 12, "shortest_Å": 2.73, "mean_Å": 3.21}}, "charge_e": 1.87, "volume_Å³": 12.1, "moment_μB": 0.0, "atoms_near": "N -1.92 0.11 -0.59; N 0.10 1.79 0.92; N -0.04 -1.93 0.70; N 1.87 0.03 -0.85; W -1.29 -2.23 -0.88; W 1.75 2.10 -0.53; W -1.76 2.22 0.05; W 1.67 -1.86 -1.61; W -1.27 -1.82 2.29; W -3.02 -0.11 1.07; N 0.31 0.11 3.22; W 3.18 -0.28 0.70; W -0.97 1.53 2.74; W 1.55 -2.79 1.43; W -0.53 -0.86 -3.37; W -0.63 2.07 -2.78"}, "moving_most_across_the_top": "the guest", "at_the_end": {"neighbours": {"N": {"count": 4, "shortest_Å": 2.02, "mean_Å": 2.12}, "W": {"count": 8, "shortest_Å": 2.62, "mean_Å": 2.88}}, "charge_e": 1.58, "volume_Å³": 12.2, "moment_μB": 0.0}, "jump_Å": 2.26, "neighbours_left_behind": 8, "other_atoms_that_moved_over_1_Å": [], "band": [[0.0, 0.0], [0.9, 1.86], [1.2, 1.29], [1.3, 0.57], [1.5, 0.38], [1.3, 0.48], [1.2, 1.19], [1.5, 0.11], [1.6, 0.68], [2.0, 1.68], [2.3, 1.25]], "band's_warnings": ["neb_end_point"], "other_bands'_tops_eV": ["2.17 (unfinished)", "2.39 (unfinished)", "3.73 (unfinished)", "4.97 (unfinished)", "3.81 (unfinished)"], "proposed_paths_that_gave_no_band": 2, "moved_with_spin": false, "rise_in_the_cell's_pressure_from_start_to_top_GPa": 1.06}}, {"cell": 3, "solution_energy_eV": {"r²SCAN": -0.33, "PBEsol": -0.79, "RPBE": -0.19}, "barrier_eV": {"r²SCAN": 1.27, "PBEsol": 1.32, "RPBE": 1.15}, "top_over_the_element_eV": {"r²SCAN": 0.94, "PBEsol": 0.53, "RPBE": 0.97}, "end_over_start_eV": {"r²SCAN": 1.15, "PBEsol": 1.23, "RPBE": 1.02}, "log10_of_the_hop's_rate_per_s": {"100 °C": {"r²SCAN": -4.2, "PBEsol": -5.0, "RPBE": -2.7, "spread": 2.3}, "400 °C": {"r²SCAN": 3.7, "PBEsol": 3.2, "RPBE": 4.5, "spread": 1.3}}, "in_r²SCAN": {"start's_distance_from_the_void_Å": 0.6, "at_the_start": {"neighbours": {"N": {"count": 3, "shortest_Å": 2.14, "mean_Å": 2.2}, "W": {"count": 12, "shortest_Å": 2.6, "mean_Å": 3.0}}, "charge_e": 1.2, "volume_Å³": 13.0, "moment_μB": 0.0, "atoms_near": "N -0.27 0.17 2.12; N 1.52 1.48 0.35; N 1.85 -0.65 -1.22; W 1.21 -2.30 -0.10; W -1.20 2.37 -0.65; W 1.47 1.41 -1.83; W -2.45 -1.35 -0.15; W -2.24 0.86 1.60; W -1.17 -1.73 2.22; W -1.22 0.58 -2.73; W 3.05 0.09 0.25; W 0.65 2.14 2.16; W 1.53 -0.91 2.58; W -1.02 -2.39 -2.19; W 1.11 -1.27 -3.01"}, "host_atoms_displaced_over_1_Å_at_the_start": {"N": 2, "W": 2}, "rise_in_the_cell's_pressure_on_insertion_GPa": 1.41, "estimated_change_at_a_relaxed_volume_eV": {"solution_energy": -0.03, "barrier": -0.05}, "at_the_top": {"neighbours": {"N": {"count": 2, "shortest_Å": 2.11, "mean_Å": 2.19}, "W": {"count": 12, "shortest_Å": 2.61, "mean_Å": 3.03}}, "charge_e": 1.11, "volume_Å³": 14.5, "moment_μB": 0.0, "atoms_near": "N 1.81 0.34 -1.04; N -1.03 -1.30 1.56; W -1.79 0.83 -1.71; W 2.36 0.04 1.22; W -0.60 0.43 2.70; W 0.94 -2.22 1.55; W -2.76 -0.62 0.55; W 0.69 -0.10 -2.84; W -2.12 1.99 0.74; W 2.35 2.15 -0.12; W 2.77 -1.46 -0.92; W 0.41 2.85 1.57; W -0.30 3.06 -1.25; N 1.37 -2.04 -2.37; W 0.50 -3.32 -1.07"}, "moving_most_across_the_top": "the guest", "at_the_end": {"neighbours": {"N": {"count": 2, "shortest_Å": 2.06, "mean_Å": 2.08}, "W": {"count": 11, "shortest_Å": 2.62, "mean_Å": 2.97}}, "charge_e": 1.23, "volume_Å³": 14.0, "moment_μB": 0.0}, "jump_Å": 2.06, "neighbours_left_behind": 7, "other_atoms_that_moved_over_1_Å": ["W 2.8", "W 1.2", "N 1.1"], "band": [[0.0, 0.0], [0.1, -0.01], [0.1, 0.47], [0.7, 0.71], [1.0, 0.47], [1.0, 0.67], [1.0, 0.67], [1.3, 1.12], [1.8, 1.37], [2.0, 1.19], [2.1, 1.22]], "band's_warnings": ["neb_end_point"], "other_bands'_tops_eV": ["2.61 (unfinished)", "4.12 (unfinished)", "4.84 (unfinished)"], "moved_with_spin": false, "rise_in_the_cell's_pressure_from_start_to_top_GPa": 0.97}}], "run_times": ["a search for paths on the learned potential PET-MAD-S 1.6 (101 atoms): 4,248 s on 16 vCPUs (Intel Xeon).", "r²SCAN relaxations and elastic bands in our DFT code, for a guest in a void, 15 runs (101 atoms): 16 to 219 s each on one H100.", "searches for saddles and their ends with a learned potential, and not DFT, 7 runs (101 atoms): 26 to 133 s each on one shared H100.", "searches for lower electronic states, and single points in r²SCAN, PBEsol and RPBE, in our DFT code, 8 runs (100 to 101 atoms): 30 to 110 s each on one H100.", "a search for paths on the learned potential PET-MAD-S 1.6, 2 runs (101 atoms): 264 to 1,905 s each on 4 vCPUs (AMD EPYC, Intel Xeon).", "r²SCAN relaxation of an element's crystal in our DFT code (1 atoms): 11 s on 8 vCPUs (AMD EPYC).", "PBEsol relaxation of an element's crystal in our DFT code (1 atoms): 8 s on 8 vCPUs (AMD EPYC).", "RPBE relaxation of an element's crystal in our DFT code (1 atoms): 9 s on 8 vCPUs (AMD EPYC).", "searches for lower electronic states, and single points in r²SCAN, PBEsol and RPBE, in our DFT code, 3 runs (100 atoms): 28 to 32 s each on one H200."]}